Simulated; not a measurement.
{"series": "Crystals in Imma with 4 Hg and 2 X in the primitive cell: Hall coefficients", "what_changes": "the element X, and at times its site or the structure's type", "about": "These values are gathered from the members' own records, and the series may have further members that aren't given here. A pair of members is compared in the methods that have both. The methods disagree on it if two put it in opposite orders, each by more than any stated margin, and it's otherwise too close to tell if one is within that margin. Signs are counted likewise. A percentage is null where the mean size is within the margin. Agreement between methods doesn't show that they're right.", "quantities": [{"quantity": "the mean weak-field Hall coefficient at 295 K, for equal mean free paths, in 1e-10 m³/C", "methods_and_checks": ["Plane-wave PAW DFT, on perfect crystals at zero pressure, some of which may really be disordered, or stable only at another pressure or temperature. The main method is r²SCAN. Every method takes the main one's 0 K lattice. The transport is semiclassical, and the scattering isn't calculated: all states are assumed to have equal paths. The mean is a third of the Hall tensor's trace, and is negative for electrons. Our Hall coefficients missed their lab check, which was fixed beforehand for equal paths. In 15 nonmagnetic compounds at room temperature, two of them silicides and none an aluminide, the main method's differed from the measured ones by a median 59%, with one sign wrong, and 5 of 14 elements' signs were wrong too. For equal times the compounds' differed by 57%, with no sign wrong. With the phonons' own scattering they differed by 39%, with no sign wrong, in the 14 that gave a value. Most of the measurements are of films or were read off figures, and three doubtful ones were left out. Other studies of three of our worst misses, which we looked for only afterwards, differ from those used by up to tenfold and lie nearer to ours, so these figures may overstate our errors up to twofold."], "members": [{"member": "KHg2 (Imma)", "note": "In HSE06 the program warned of a possible lower state, with a gap or unpaired spins, though true metals can get that warning too. None was searched for.", "r²SCAN": -2.71, "PBEsol": -2.43, "LAK": -3.57, "HSE06": -2.12, "r²SCAN with spin–orbit coupling": -2.68}, {"member": "RbHg2 (Imma)", "note": "In HSE06 the program warned of a possible lower state, with a gap or unpaired spins, though true metals can get that warning too. None was searched for. In r²SCAN its bands' parts of the mean Hall coefficient for equal paths nearly cancel, so unequal scattering could change even its sign.", "r²SCAN": -2.98, "PBEsol": -2.49, "LAK": -4.01, "HSE06": -2.06, "r²SCAN with spin–orbit coupling": -2.17}, {"member": "SrHg2 (Imma)", "note": "In HSE06 the program warned of a possible lower state, with a gap or unpaired spins, though true metals can get that warning too. None was searched for. For a field along at least one axis, the Hall coefficient's sign depends on the scattering.", "r²SCAN": 2.56, "PBEsol": 0.944, "LAK": 2.55, "HSE06": 3.01, "r²SCAN with spin–orbit coupling": 3.31}, {"member": "CsHg2 (Imma)", "note": "In HSE06 the program warned of a possible lower state, with a gap or unpaired spins, though true metals can get that warning too. None was searched for. For a field along at least one axis, the Hall coefficient's sign depends on the scattering. In r²SCAN its bands' parts of the mean Hall coefficient for equal paths nearly cancel, so unequal scattering could change even its sign.", "r²SCAN": -1.17, "PBEsol": -1.75, "LAK": -2.34, "HSE06": -0.572, "r²SCAN with spin–orbit coupling": -1.43}], "agreement": {"margin": 0.05, "all methods": {"on_each_member's_sign": {"agree": 4, "disagree": 0}, "on_each_pair's_order": {"agree": 5, "disagree": 1}}, "PBEsol against r²SCAN": {"on_each_member's_sign": {"agree": 4, "disagree": 0}, "on_each_pair's_order": {"agree": 6, "disagree": 0}, "mean_difference": -0.357, "mean_absolute_difference_as_percent_of_the_mean_size": 31.5, "mean_absolute_difference_in_changes_between_members_as_percent_of_their_mean_size": 39.5}, "LAK against r²SCAN": {"on_each_member's_sign": {"agree": 4, "disagree": 0}, "on_each_pair's_order": {"agree": 6, "disagree": 0}, "mean_difference": -0.767, "mean_absolute_difference_as_percent_of_the_mean_size": 32.6, "mean_absolute_difference_in_changes_between_members_as_percent_of_their_mean_size": 20.1}, "HSE06 against r²SCAN": {"on_each_member's_sign": {"agree": 4, "disagree": 0}, "on_each_pair's_order": {"agree": 5, "disagree": 1}, "mean_difference": 0.639, "mean_absolute_difference_as_percent_of_the_mean_size": 27.2, "mean_absolute_difference_in_changes_between_members_as_percent_of_their_mean_size": 7.8}, "r²SCAN with spin–orbit coupling against r²SCAN": {"on_each_member's_sign": {"agree": 4, "disagree": 0}, "on_each_pair's_order": {"agree": 5, "disagree": 1}, "mean_difference": 0.332, "mean_absolute_difference_as_percent_of_the_mean_size": 19.6, "mean_absolute_difference_in_changes_between_members_as_percent_of_their_mean_size": 21.6}}}, {"quantity": "the mean weak-field Hall coefficient at 295 K, for equal relaxation times, in 1e-10 m³/C", "methods_and_checks": ["Plane-wave PAW DFT, on perfect crystals at zero pressure, some of which may really be disordered, or stable only at another pressure or temperature. The main method is r²SCAN. Every method takes the main one's 0 K lattice. The transport is semiclassical, and the scattering isn't calculated: all states are assumed to have equal times. The mean is a third of the Hall tensor's trace, and is negative for electrons. Our Hall coefficients missed their lab check, which was fixed beforehand for equal paths. In 15 nonmagnetic compounds at room temperature, two of them silicides and none an aluminide, the main method's differed from the measured ones by a median 59%, with one sign wrong, and 5 of 14 elements' signs were wrong too. For equal times the compounds' differed by 57%, with no sign wrong. With the phonons' own scattering they differed by 39%, with no sign wrong, in the 14 that gave a value. Most of the measurements are of films or were read off figures, and three doubtful ones were left out. Other studies of three of our worst misses, which we looked for only afterwards, differ from those used by up to tenfold and lie nearer to ours, so these figures may overstate our errors up to twofold."], "members": [{"member": "KHg2 (Imma)", "note": "In HSE06 the program warned of a possible lower state, with a gap or unpaired spins, though true metals can get that warning too. None was searched for.", "r²SCAN": -2.85, "PBEsol": -2.54, "LAK": -3.85, "HSE06": -2.0, "r²SCAN with spin–orbit coupling": -2.79}, {"member": "RbHg2 (Imma)", "note": "In HSE06 the program warned of a possible lower state, with a gap or unpaired spins, though true metals can get that warning too. None was searched for. In r²SCAN its bands' parts of the mean Hall coefficient for equal paths nearly cancel, so unequal scattering could change even its sign.", "r²SCAN": -5.73, "PBEsol": -4.64, "LAK": -5.89, "HSE06": -4.02, "r²SCAN with spin–orbit coupling": -5.75}, {"member": "SrHg2 (Imma)", "note": "In HSE06 the program warned of a possible lower state, with a gap or unpaired spins, though true metals can get that warning too. None was searched for. For a field along at least one axis, the Hall coefficient's sign depends on the scattering.", "r²SCAN": 7.36, "PBEsol": 5.94, "LAK": 6.85, "HSE06": 7.17, "r²SCAN with spin–orbit coupling": 8.6}, {"member": "CsHg2 (Imma)", "note": "In HSE06 the program warned of a possible lower state, with a gap or unpaired spins, though true metals can get that warning too. None was searched for. For a field along at least one axis, the Hall coefficient's sign depends on the scattering. In r²SCAN its bands' parts of the mean Hall coefficient for equal paths nearly cancel, so unequal scattering could change even its sign.", "r²SCAN": -6.02, "PBEsol": -6.04, "LAK": -6.09, "HSE06": -6.08, "r²SCAN with spin–orbit coupling": -8.45}], "agreement": {"margin": 0.05, "all methods": {"on_each_member's_sign": {"agree": 4, "disagree": 0}, "on_each_pair's_order": {"agree": 6, "disagree": 0}}, "PBEsol against r²SCAN": {"on_each_member's_sign": {"agree": 4, "disagree": 0}, "on_each_pair's_order": {"agree": 6, "disagree": 0}, "mean_difference": -0.01, "mean_absolute_difference_as_percent_of_the_mean_size": 12.9, "mean_absolute_difference_in_changes_between_members_as_percent_of_their_mean_size": 18.3}, "LAK against r²SCAN": {"on_each_member's_sign": {"agree": 4, "disagree": 0}, "on_each_pair's_order": {"agree": 6, "disagree": 0}, "mean_difference": -0.435, "mean_absolute_difference_as_percent_of_the_mean_size": 7.9, "mean_absolute_difference_in_changes_between_members_as_percent_of_their_mean_size": 7.3}, "HSE06 against r²SCAN": {"on_each_member's_sign": {"agree": 4, "disagree": 0}, "on_each_pair's_order": {"agree": 6, "disagree": 0}, "mean_difference": 0.578, "mean_absolute_difference_as_percent_of_the_mean_size": 12.8, "mean_absolute_difference_in_changes_between_members_as_percent_of_their_mean_size": 15.4}, "r²SCAN with spin–orbit coupling against r²SCAN": {"on_each_member's_sign": {"agree": 4, "disagree": 0}, "on_each_pair's_order": {"agree": 6, "disagree": 0}, "mean_difference": -0.287, "mean_absolute_difference_as_percent_of_the_mean_size": 17.1, "mean_absolute_difference_in_changes_between_members_as_percent_of_their_mean_size": 25.8}}}, {"quantity": "the transverse magnetoresistance at 295 K, in 10 T and for a path of 10 nm, in %", "methods_and_checks": ["Plane-wave PAW DFT, on perfect crystals at zero pressure, some of which may really be disordered, or stable only at another pressure or temperature. The main method is r²SCAN. Every method takes the main one's 0 K lattice. The transport is semiclassical, and the scattering isn't calculated: all states are assumed to have equal paths. It's a mean over three axes at right angles, and has no lab check."], "members": [{"member": "KHg2 (Imma)", "note": "In HSE06 the program warned of a possible lower state, with a gap or unpaired spins, though true metals can get that warning too. None was searched for.", "r²SCAN": 1.8, "PBEsol": 1.9, "LAK": 1.8, "HSE06": 1.9, "r²SCAN with spin–orbit coupling": 1.5}, {"member": "RbHg2 (Imma)", "note": "In HSE06 the program warned of a possible lower state, with a gap or unpaired spins, though true metals can get that warning too. None was searched for.", "r²SCAN": 2.1, "PBEsol": 2.2, "LAK": 2.1, "HSE06": 2.1, "r²SCAN with spin–orbit coupling": 1.9}, {"member": "SrHg2 (Imma)", "note": "In HSE06 the program warned of a possible lower state, with a gap or unpaired spins, though true metals can get that warning too. None was searched for.", "r²SCAN": 3.0, "PBEsol": 3.4, "LAK": 3.1, "HSE06": 2.9, "r²SCAN with spin–orbit coupling": 2.4}, {"member": "CsHg2 (Imma)", "note": "In HSE06 the program warned of a possible lower state, with a gap or unpaired spins, though true metals can get that warning too. None was searched for.", "r²SCAN": 2.5, "PBEsol": 2.7, "LAK": 2.6, "HSE06": 2.5, "r²SCAN with spin–orbit coupling": 1.9}], "agreement": {"margin": 0.01, "all methods": {"on_each_member's_sign": {"agree": 4, "disagree": 0}, "on_each_pair's_order": {"agree": 5, "disagree": 0, "too_close_to_tell": 1}}, "PBEsol against r²SCAN": {"on_each_member's_sign": {"agree": 4, "disagree": 0}, "on_each_pair's_order": {"agree": 6, "disagree": 0}, "mean_difference": 0.2, "mean_absolute_difference_as_percent_of_the_mean_size": 8.5, "mean_absolute_difference_in_changes_between_members_as_percent_of_their_mean_size": 25.0}, "LAK against r²SCAN": {"on_each_member's_sign": {"agree": 4, "disagree": 0}, "on_each_pair's_order": {"agree": 6, "disagree": 0}, "mean_difference": 0.05, "mean_absolute_difference_as_percent_of_the_mean_size": 2.1, "mean_absolute_difference_in_changes_between_members_as_percent_of_their_mean_size": 10.0}, "HSE06 against r²SCAN": {"on_each_member's_sign": {"agree": 4, "disagree": 0}, "on_each_pair's_order": {"agree": 6, "disagree": 0}, "mean_difference": 0.0, "mean_absolute_difference_as_percent_of_the_mean_size": 2.1, "mean_absolute_difference_in_changes_between_members_as_percent_of_their_mean_size": 15.0}, "r²SCAN with spin–orbit coupling against r²SCAN": {"on_each_member's_sign": {"agree": 4, "disagree": 0}, "on_each_pair's_order": {"agree": 5, "disagree": 0, "too_close_to_tell": 1}, "mean_difference": -0.425, "mean_absolute_difference_as_percent_of_the_mean_size": 18.1, "mean_absolute_difference_in_changes_between_members_as_percent_of_their_mean_size": 37.5}}}]}